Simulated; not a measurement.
{"formula": "LiRhCu6", "space_group": "P-6m2", "property": "relaxed structure and formation energy", "method": {"name": "r²SCAN", "program": "dft", "known_error": "On alloys and other crystals with few anions or none in our tests, it missed measured formation enthalpies by 0.05 eV per atom and volumes by 1.5% on average. Its competing phases and elements may have used any of our builds. Put on one zero, their energies agreed within 0.13 meV per atom in nine of ten, but about one magnetic run in fifty ended in another state."}, "notes": ["A learned potential took the relaxation's first steps, and DFT finished it. No distortion of lower symmetry was looked for, except any that an order of spins or orbitals brings, so the crystal may be unstable against one.", "The hull is built from a list of measured and predicted phases of these elements, in the same method. Most of those were relaxed by a learned potential and then loosely by DFT, which in a few left the potential's cell as it was.", "In our tests the cohesive energies of 22 transition metals missed by 0.4 eV per atom on average, and a compound carries its elements' errors in proportion.", "The states at the Fermi level are averaged over about 0.1 eV.", "A label such as Cu1 counts that element's sites, in the structure's order.", "The formation energy is relative to bcc Li, fcc Rh and fcc Cu.", "Our list of phases has no other structure of this formula, so none was compared."], "structure": {"cell": {"a": 5.131, "c": 4.188}, "sites": [["Li", "1a", 0, 0, 0], ["Rh", "1d", "1/3", "2/3", 0.5], ["Cu", "3j", 0.5013, 0.4987, 0], ["Cu", "3k", 0.8304, 0.1696, 0.5]], "relaxed_in": "r²SCAN", "before_relaxation": {"source": "a calculated one from the Alexandria database", "space_group": "P-6m2", "cell": {"a": 5.191, "c": 4.254}, "sites": [["Li", "1a", 0, 0, 0], ["Rh", "1d", "1/3", "2/3", 0.5], ["Cu", "3j", 0.5008, 0.4992, 0], ["Cu", "3k", 0.8309, 0.1691, 0.5]]}}, "values": {"formation_energy_eV_per_atom": -0.028, "energy_above_hull_meV_per_atom": 20, "cohesive_energy_eV_per_atom": 3.83, "band_gap_eV": 0.0, "states_at_fermi_level_per_eV_per_atom": 0.43, "unenhanced_sommerfeld_coefficient_mJ_per_K2_per_mol_of_atoms": 1.02, "density_g_per_cm3": 8.54, "volume_Å3_per_atom": 11.94, "magnetic_order": "none", "dimensions_of_bonding": 3, "is_polar": false, "nearest_neighbours_Å": {"Cu–Cu": 2.52, "Li–Cu": 2.57, "Rh–Cu": 2.57}, "neighbours": {"Li": "12 Cu (6 at 2.57 and 6 at 2.58 Å) [anticuboctahedron]", "Rh": "12 Cu at 2.57 Å [anticuboctahedron]", "Cu1": "8 Cu (6 at 2.55 and 2 at 2.59 Å), 2 Li at 2.57 Å and 2 Rh at 2.57 Å [anticuboctahedron]", "Cu2": "8 Cu (2 at 2.52, 4 at 2.55 and 2 at 2.61 Å), 2 Rh at 2.57 Å and 2 Li at 2.58 Å [anticuboctahedron]"}, "shortest_distances_of_other_pairs_Å": {"Li–Rh": 3.63}, "lowest_mixture_of_other_formulas": [{"formula": "Cu", "share_of_atoms": 0.625}, {"formula": "LiRhCu", "space_group": "C2", "share_of_atoms": 0.375, "formation_energy_eV_per_atom": -0.128, "structure_is_by_analogy": true}], "energy_above_that_mixture_meV_per_atom": 20}, "notes_on_the_results": {"notes": ["The relaxed crystal is itself among the listed phases, one from Alexandria.", "No lower state came from starting with parallel or opposed spins."]}, "run_times": {"relaxation_and_ground_state": ["The learned potential PET-MAD, first guess at the structure, which DFT may not use (8 atoms): 14 s on 4 vCPUs (AMD EPYC).", "r²SCAN single point, 10 runs: from 8 s (8 atoms, 490 k-points, light settings) to 42 s (16 atoms, 245 k-points, spin-polarised, light settings) on 4 vCPUs (Intel Xeon), summing to 2.7 min.", "r²SCAN single point, 2 runs (16 atoms, spin-polarised, light settings): 26 s (240 k-points) and 27 s (216 k-points) on 16 vCPUs (Intel Xeon).", "r²SCAN relaxation (8 atoms, 576 k-points, 4 steps): 21 s on 4 vCPUs (Intel Xeon).", "r²SCAN single point with band energies (8 atoms, 640 k-points, bands at 209 k-points): 37 s on 4 vCPUs (Intel Xeon).", "Together these used 30 vCPU-minutes."]}}